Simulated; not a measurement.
{"formula": "C10H10Br2CdN2S2", "space_group": "Fdd2", "property": "orbital make-up of the electronic states", "method": {"name": "r²SCAN+rVV10, with Löwdin's projections of the states", "program": "our DFT code", "known_error": "In our tests on 61 crystals, our DFT code and VASP agreed within 0.05 eV on a centre and 1 point on a share nine times in ten, but another choice of orbitals often changes a share by 10 to 60% of itself, and typically moves a centre by 0.1 eV, or by 0.3 for an early metal's d and 0.7 for a metal's p."}, "notes": ["Our DFT code projects the states on free atoms' orbitals, made orthogonal by Löwdin's method, and our own script averages over energy, so counts and shares are approximate.", "A shell's centre is the mean energy of the middle 80% of its filled states, over all its element's atoms, and its marks are the means around their 10% and 90% points. Its count includes its share of the bonds, so a formally empty shell has one too.", "In our tests against measurement (in arXiv:1505.05245 and arXiv:2007.11150), r²SCAN put the d states of Zn and Cd 1.6 to 3.2 eV too high.", "Energies are from the valence-band top, and states are counted down to −12 eV, or −17 for Cd 4d. A shell may have gaps between its marks, so its centre is a mean and needn't be a level. Weight in a distant band can pull a mark far out, and the centre too.", "The shares of the highest filled and the lowest empty state are means over any states that are degenerate with them. Those within 0.3 eV can differ, since a flatter band nearby can outweigh that state.", "The rest of the states lies in shells that aren't named, such as most elements' outer s, or in no orbital, as between the atoms. Most metals' empty p shells aren't projected on, so their neighbours' counts and shares take in part of that weight.", "These states are calculated without spin–orbit coupling, which would split Br 4p.", "The remaining notes are on the crystal's structure and ground state.", "In a crystal of molecules, the gap in r²SCAN+rVV10 was typically 35 to 45% narrower than by G₀W₀ in our tests."], "caution": "Some of these results are doubtful; see the notes after them.", "structure": {"cell": {"a": 12.939, "b": 28.383, "c": 7.822}, "sites": [["N", "16b", 0.0526, 0.14, 0], ["H", "16b", -0.0003, 0.1614, 0.0599], ["H", "16b", -0.0195, 0.4006, 0.0223], ["H", "16b", -0.0055, 0.3124, 0.0442], ["H", "16b", 0.1107, 0.0264, 0.948], ["H", "16b", 0.1297, 0.199, 0.9143], ["Cd", "8a", 0, 0, 0.2686], ["C", "16b", 0.0405, 0.0926, 0.0148], ["C", "16b", 0.044, 0.384, 0.0892], ["C", "16b", 0.0521, 0.3349, 0.1023], ["C", "16b", 0.1168, 0.0644, 0.9389], ["C", "16b", 0.1313, 0.1608, 0.9161], ["S", "16b", 0.068, 0.4275, 0.6181], ["Br", "16b", 0.0879, 0.2762, 0.6956]], "relaxed_in": "r²SCAN+rVV10", "starting_structure": "a measured one from the Crystallography Open Database"}, "values": {"filled_shells": {"N 2p": {"electrons_per_atom": 3.5, "centre_eV": -7.26, "lower_mark_eV": -11.5, "upper_mark_eV": -2.5}, "H 1s": {"electrons_per_atom": 0.6, "centre_eV": -6.59, "lower_mark_eV": -10.8, "upper_mark_eV": -4.0}, "Cd 4d": {"electrons_per_atom": 10.0, "centre_eV": -7.42, "lower_mark_eV": -7.6, "upper_mark_eV": -7.0}, "C 2p": {"electrons_per_atom": 2.7, "centre_eV": -5.4, "lower_mark_eV": -10.0, "upper_mark_eV": -2.1}, "S 3p": {"electrons_per_atom": 4.5, "centre_eV": -1.78, "lower_mark_eV": -5.5, "upper_mark_eV": -0.2}, "Br 4p": {"electrons_per_atom": 5.7, "centre_eV": -1.36, "lower_mark_eV": -2.6, "upper_mark_eV": -0.8}}, "shares_within_0.3_eV_of_the_valence_band_top_percent": {"S 3p": 61, "C 2p": 25, "Br 4p": 7, "N 2p": 4, "Cd 4d": 1, "the rest": 1}, "shares_within_0.3_eV_of_the_conduction_band_bottom_percent": {"C 2p": 70, "N 2p": 19, "S 3p": 4, "the rest": 6}, "shares_of_the_highest_filled_state_percent": {"S 3p": 59, "C 2p": 26, "Br 4p": 7, "N 2p": 6, "Cd 4d": 1, "the rest": 1}, "shares_of_the_lowest_empty_state_percent": {"C 2p": 70, "N 2p": 20, "S 3p": 4, "the rest": 6}}, "ground_state": {"method": "r²SCAN+rVV10", "program": "our DFT code", "energy_above_hull_meV_per_atom": 198, "magnetic_order": "none"}, "notes_on_the_results": {"notes": ["What a shell has below the lowest energy that is counted, as in the 2s bands of N, O and F, is left out, so its count can be short. That limit may run through a band here, so the marks and centres of N 2p, H 1s and C 2p may depend on it."]}, "run_times": {"this_property": ["Our DFT code, r²SCAN+rVV10 single point with density of states (54 atoms, 4×4×4 k-mesh, 9×9×9 k-mesh for the density of states): 4.8 min on 16 vCPUs (AMD EPYC)."]}}